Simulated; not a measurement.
{"formula": "C6H12PN3S", "space_group": "R3m", "property": "spin–orbit splittings at the band edges", "method": {"name": "r²SCAN with spin–orbit coupling", "program": "dft", "known_error": "In our tests on 11 semiconductors with no atom heavier than tellurium, r²SCAN's split-off energies were typically 5% under the measured ones (in Carrier and Wei, arXiv:cond-mat/0403409), while its gaps are usually too narrow, and its spin splittings have had only one test against measurement (Sakano et al., arXiv:1205.3005)."}, "notes": ["The bands, and so the gap, were made self-consistent with spin–orbit coupling, with no atom moved.", "Coordinates of k are in the reciprocal axes of the conventional cell.", "The remaining notes are on the crystal's structure and ground state.", "In a crystal of molecules, the gap in r²SCAN+rVV10 was typically 35 to 45% narrower than by G₀W₀ in our tests."], "structure": {"cell": {"a": 9.197, "c": 8.194}, "sites": [["C", "9b", 0.0865, 0.9135, 0], ["C", "9b", 0.2315, 0.7685, 0.4353], ["H", "9b", 0.0876, 0.9124, 0.1336], ["H", "9b", 0.1511, 0.8489, 0.9549], ["H", "18c", 0.0997, 0.3925, 0.3987], ["P", "3a", 0, 0, 0.6642], ["N", "9b", 0.2441, 0.7559, 0.6131], ["S", "3a", 0, 0, 0.4254]], "relaxed_in": "r²SCAN+rVV10", "starting_structure": "a measured one from the Crystallography Open Database"}, "values": {"r²SCAN_gap_without_the_coupling_eV": 4.6, "r²SCAN_gap_with_the_coupling_eV": 4.59, "valence_top_at": "zone-boundary point k = (0, 1, 0.5)", "conduction_bottom_at": "zone-boundary point k = (0.5, 0.5, 0)", "valence_spin_splitting_meV": 0, "valence_spin_splitting_coefficient_α_eV_Å": "under 0.05", "conduction_spin_splitting_meV": 0, "conduction_spin_splitting_coefficient_α_eV_Å": "under 0.05"}, "ground_state": {"method": "r²SCAN+rVV10", "program": "dft", "energy_above_hull_meV_per_atom": 201, "magnetic_order": "none"}, "notes_on_the_results": {"notes": ["Without the coupling, neither edge is a threefold level that lies clear of the other bands, so no split-off energy is given.", "Spins at the valence edge: the band's two branches lie within 1 meV of each other. Near the zone-boundary point k = (0, 1, 0.5) they have no splitting that is linear in k, or one with a coefficient under 0.05 eV Å.", "Spins at the conduction edge: the band's two branches lie within 1 meV of each other. Near the zone-boundary point k = (0.5, 0.5, 0) they have no splitting that is linear in k, or one with a coefficient under 0.05 eV Å. The fit gives about 0.007, which is too small to be resolved here."]}, "run_times": {"this_property": ["r²SCAN single point, 2 runs (23 atoms): 9 s (54 k-points) and 14 s (176 k-points) on 4 vCPUs (AMD EPYC).", "r²SCAN single point with band energies (23 atoms, 54 k-points, bands at 57 k-points): 9 s on 16 vCPUs (AMD EPYC).", "r²SCAN single point with band energies (23 atoms, 54 k-points, bands at 38 k-points): 15 s on 4 vCPUs (AMD EPYC).", "r²SCAN+SOC single point with band energies (23 atoms, 54 k-points, with a search for the band edges over many further k-points): 16 s on 16 vCPUs (AMD EPYC).", "Together these used 9.2 vCPU-minutes."]}}